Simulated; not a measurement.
{"formula": "TlGaSe2", "space_group": "C2/c", "property": "the gap in a hybrid whose exact exchange follows the crystal's screening at every distance", "method": {"name": "a range-separated dielectric-dependent hybrid, starting from the crystal as relaxed in r²SCAN+rVV10", "program": "dft", "run_in": "DD-RSH-CAM with spin–orbit coupling", "in_general": "DD-RSH-CAM (Chen et al., 2018, Phys. Rev. Materials 2, 073803) has full exact exchange at short range, and at long range a share 1/ε∞, by r²SCAN. Elements beyond Ni bring spin–orbit coupling, except beside some lanthanides. Zero-point motion is omitted. On 37 semiconductors without O or Cu, at measured cells, its mean error was 0.16 eV, and plain HSE06's 0.22. Many oxides' gaps are 0.5 to 1 eV too wide. The DFT code gives the permittivity, the screening and the levels. Our own scripts fit the range, and find the band edges, taking levels between the k-mesh's points from a like hybrid of shorter range."}, "structure": {"cell": {"a": 10.753, "b": 10.746, "c": 15.628, "beta": 100.84}, "sites": [["Tl", "8f", 0.0471, 0.2002, 0.391], ["Tl", "8f", 0.2165, 0.4426, 0.119], ["Ga", "8f", 0.0999, 0.1839, 0.6622], ["Ga", "8f", 0.1475, 0.4311, 0.8405], ["Se", "4e", 0, 0.4337, 0.25], ["Se", "4e", 0, 0.9546, 0.25], ["Se", "8f", 0.0499, 0.306, 0.9361], ["Se", "8f", 0.2045, 0.0632, 0.5667], ["Se", "8f", 0.2391, 0.1936, 0.2469]], "relaxed_in": "r²SCAN+rVV10", "starting_structure": "a measured one from the Crystallography Open Database"}, "values": {"band_gap_by_DD-RSH-CAM_in_eV": 1.8, "excess_of_the_least_direct_gap_over_the_band_gap_by_DD-RSH-CAM_in_eV": 0.09, "electronic_permittivity_by_r²SCAN": 7.46, "inverse_range_of_the_screening_in_Å⁻¹": 1.17}, "notes_on_the_results": {"notes": ["The DFT code calculated the crystal as relaxed in r²SCAN+rVV10, with no atom moved, and made its orbitals self-consistent in the dielectric-dependent hybrid DD-RSH-CAM. Here its share of exact exchange falls from 100% at short range to 13.4% at long range, and the rest is PBE's. The share is half way down when two electrons are 0.41 Å apart.", "The share at long range is the inverse of the electronic permittivity, which by perturbation theory in r²SCAN is 7.46, the mean of the principal values 7.28, 7.29 and 7.82.", "The inverse range, μ = 1.17 Å⁻¹, is fitted to the screening, as calculated at 2030 wavevectors in the random-phase approximation on r²SCAN's bands.", "Band gap in DD-RSH-CAM, with spin–orbit coupling: 1.80 eV, indirect, from Γ to a point near k = (0, 0.24, 0). At their nearest, the two edges' k-points lie 0.14 Å⁻¹ apart. The least direct gap is 1.90 eV, at a point near k = (0, 0.13, 0). Without the coupling the band gap is 2.00 eV. The change that the coupling makes was found on a coarser k-mesh. Here k is in the reciprocal axes of the conventional cell."]}, "run_times": {"this_calculation": ["r²SCAN DFPT permittivity and Born charges with their ground state (32 atoms, 24 k-points, 75-point k-mesh for the density and further k-points of its own for the field's response): 12 min on 16 vCPUs (AMD EPYC).", "RPA@r²SCAN dielectric matrix at one q-point with its ground state (32 atoms, 1 k-point, 3,699 empty bands, 100 eV screening cutoff): 3.4 min on 16 vCPUs (AMD EPYC).", "DD-RSH-CAM single point, 2 runs (32 atoms): 2.4 min (9 k-points) and 7.8 min (12 k-points) on 32 vCPUs.", "DD-RSH-CAM's screened stand-in single point with band energies, 2 runs (32 atoms, bands at 5 k-points): 9.3 min (9 k-points) and 9.8 min (12 k-points) on 32 vCPUs.", "r²SCAN+SOC single point with band energies (32 atoms, 9 k-points, with a search for the band edges over many further k-points): 2.0 min on 16 vCPUs (Intel Xeon).", "DD-RSH-CAM+SOC single point (32 atoms, 9 k-points): 3.2 h on 32 vCPUs (AMD EPYC).", "DD-RSH-CAM's screened stand-in+SOC single point with band energies (32 atoms, 9 k-points, bands at 2 k-points): 1.9 h on 8 vCPUs (Intel Xeon).", "Together these used 137 vCPU-hours."]}}